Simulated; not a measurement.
{"formula": "Rb4ZnSb2", "space_group": "R-3m", "property": "orbital make-up of the electronic states", "method": {"name": "r²SCAN+rVV10, with Löwdin's projections of the states", "program": "our DFT code", "known_error": "In our tests on 61 crystals, our DFT code and VASP agreed within 0.05 eV on a centre and 1 point on a share nine times in ten, but another choice of orbitals often changes a share by 10 to 60% of itself, and typically moves a centre by 0.1 eV, or by 0.3 for an early metal's d and 0.7 for a metal's p."}, "notes": ["Our DFT code projects the states on free atoms' orbitals, made orthogonal by Löwdin's method, and our own script averages over energy, so counts and shares are approximate.", "A shell's centre is the mean energy of the middle 80% of its filled states, over all its element's atoms, and its marks are the means around their 10% and 90% points. Its count includes its share of the bonds, so a formally empty shell has one too.", "In our tests against measurement (in arXiv:1505.05245 and arXiv:2007.11150), r²SCAN put the d states of Zn and Cd 1.6 to 3.2 eV too high.", "Energies are from the valence-band top, and states are counted down to −17 eV. A shell may have gaps between its marks, so its centre is a mean and needn't be a level. Weight in a distant band can pull a mark far out, and the centre too.", "The shares of the highest filled and the lowest empty state are means over any states that are degenerate with them. Those within 0.3 eV can differ, since a flatter band nearby can outweigh that state.", "These states are calculated without spin–orbit coupling, which would split Rb 4p and Sb 5p.", "The remaining notes are on the crystal's structure and ground state.", "Without spin–orbit coupling, a narrow gap in r²SCAN+rVV10 of a compound of Sb, Te, Hg or Tl can be too wide as well as too narrow."], "caution": "Some of these results are doubtful; see the notes after them.", "structure": {"cell": {"a": 6.184, "c": 29.403}, "sites": [["Rb", "6c", 0, 0, 0.2081], ["Rb", "6c", 0, 0, 0.3755], ["Zn", "3a", 0, 0, 0], ["Sb", "6c", 0, 0, 0.0839]], "relaxed_in": "r²SCAN+rVV10", "starting_structure": "a calculated one, made by putting other elements into a structure from the Materials Project or the Crystallography Open Database and relaxing it with the learned potential PET-OMat"}, "values": {"filled_shells": {"Rb 4p": {"electrons_per_atom": 6.0, "centre_eV": -11.9, "lower_mark_eV": -12.1, "upper_mark_eV": -11.7}, "Zn 3d": {"electrons_per_atom": 10.0, "centre_eV": -6.8, "lower_mark_eV": -7.1, "upper_mark_eV": -6.6}, "Sb 5s": {"electrons_per_atom": 1.8, "centre_eV": -7.91, "lower_mark_eV": -8.6, "upper_mark_eV": -5.5}, "Sb 5p": {"electrons_per_atom": 4.7, "centre_eV": -0.73, "lower_mark_eV": -2.4, "upper_mark_eV": -0.1}}, "shares_within_0.3_eV_of_the_valence_band_top_percent": {"Sb 5p": 92, "Zn 3d": 1, "the rest": 7}, "shares_within_0.3_eV_of_the_conduction_band_bottom_percent": {"Sb 5s": 21, "Sb 5p": 8, "Zn 3d": 1, "the rest": 70}, "shares_of_the_highest_filled_state_percent": {"Sb 5p": 95, "Zn 3d": 1, "the rest": 4}, "shares_of_the_lowest_empty_state_percent": {"Sb 5s": 23, "Sb 5p": 3, "Zn 3d": 1, "the rest": 73}}, "ground_state": {"method": "r²SCAN+rVV10", "program": "our DFT code", "energy_above_hull_meV_per_atom": 8, "magnetic_order": "none"}, "notes_on_the_results": {"notes": ["The highest energy at which Rb 4p holds most of the states is −11.69 eV, and the next band begins 3.00 eV above that.", "The rest of the states lies in shells that aren't named, such as most elements' outer s, or in no orbital, as between the atoms. At the conduction-band bottom it is so large that the named shells are a poor description. Most metals' empty p shells aren't projected on, so their neighbours' counts and shares take in part of that weight.", "The remaining notes are on the crystal's structure and ground state.", "The crystal lies 8 meV per atom above another structure of this formula, one from our own calculations in space group C222_1."]}, "run_times": {"this_property": ["Our DFT code, r²SCAN+rVV10 single point with density of states (7 atoms, 5×5×5 k-mesh, 11×11×11 k-mesh for the density of states): 30 s on 16 vCPUs (Intel Xeon)."]}}